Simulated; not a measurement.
{"formula": "Tl4Pu3ZrS8", "space_group": "R-3m", "property": "magnetic ground state among collinear orders", "method": {"name": "r²SCAN+rVV10", "program": "dft", "known_error": "On compounds of Ce, Yb and the actinides in our tests, it told rightly whether a magnet has a net moment or is an antiferromagnet in 29 of 41, and gave moments to 30 of 43 that have no magnetic order."}, "notes": ["The moments are spins alone, and a site's is that within a sphere whose radius is about 0.4 of its atom's shortest bond.", "A label such as S1 counts that element's sites, in the structure's order.", "The values with spin–orbit coupling rest on a further run, with no atom moved and the spins started along c. All the others leave it out. A small change in an actinide's spin doesn't show that the coupling matters little.", "A partly filled 5f shell has several states in r²SCAN, and a calculation can end in one that is up to 0.1 eV per atom above the lowest, with another gap and another ranking of the magnetic orders. In our tests, r²SCAN's volumes for metals with moments on plutonium ran from 6% too small to 10% too large.", "The moments on plutonium are the spins alone, without the orbital moment, which opposes the spin and is usually as large or larger. The real moments on plutonium, and their order, may be quite different, and in many such metals they vanish. With five 5f electrons plutonium's real moment is about 1 μB at most, and with six it is zero, so a larger spin here doesn't mean a larger real moment.", "DFT can miss strong correlation in the 5f bands of plutonium, so the real states at the Fermi level may be quite different.", "r²SCAN+rVV10 can give a metal moments that are too large, or that the real one lacks, and can choose the wrong order."], "caution": "Some of these results are doubtful; see the notes after them.", "structure": {"cell": {"a": 8.04, "c": 22.186}, "sites": [["Tl", "3a", 0, 0, 0], ["Tl", "9e", 0.5, 0, 0], ["Pu", "9d", 0.5, 0, 0.5], ["Zr", "3b", 0, 0, 0.5], ["S", "6c", 0, 0, 0.2356], ["S", "18h", 0.1557, 0.8443, 0.5658]], "relaxed_in": "r²SCAN+rVV10", "starting_structure": "a calculated one from the Alexandria database"}, "values": {"magnetic_order": "antiferromagnetic", "kind_of_order_is_decided_in_this_method": false, "net_moment_μB_per_formula_unit": 0.0, "site_moments_μB": {"Pu": [4.85, -4.85], "Zr": [0.15, -0.15], "S1": [0.06, -0.06], "S2": [0.04, -0.04]}, "with_spin_orbit": {"sizes_of_spin_moments_μB": {"Pu": 4.63, "Zr": 0.16}}, "without_it_on_the_same_k_points": {"sizes_of_spin_moments_μB": {"Pu": 4.85, "Zr": 0.14}}, "list_of_orders": [{"order": "the ground state's order (spins opposed in none of the Pu–Pu pairs at 4.02 Å and all at 7.75 Å)", "energy_meV_per_magnetic_atom": -1.1}, {"order": "parallel spins", "energy_meV_per_magnetic_atom": 0}, {"order": "spins opposed in 1/3 of the Pu–Pu pairs at 4.02 Å and 5/6 at 7.75 Å", "energy_meV_per_magnetic_atom": 24}, {"order": "spins opposed in 1/3 of the Pu–Pu pairs at 4.02 Å and 2/3 at 7.75 Å", "energy_meV_per_magnetic_atom": 24}]}, "ground_state": {"method": "r²SCAN+rVV10", "program": "dft", "energy_above_hull_meV_per_atom": 36}, "notes_on_the_results": {"notes": ["By their coarse meshes of k-points, the list's energies can be several meV off.", "The magnetic order is undecided, since the lowest states are too close to rank with confidence. One of them has a net moment of 16.0 μB per formula unit, and the values are for another. Spins are parallel out to 6.96 Å, and opposed in all of the Pu–Pu pairs at 7.75 Å and in none at 8.04 Å. The spins form alternating (001) layers, 7.4 Å apart.", "This is the lowest state found from six collinear starts. The list's distances and energies, per Pu, are from rougher runs with fewer k-points, on the structure relaxed from parallel spins. With the full k-points, and relaxed only where that promised a gain, this state lies 0.9 meV per Pu below parallel spins. Relaxing this order promised next to no gain, so its structure is the one to which the parallel start relaxed. The list leaves out further states, from +35 up."]}}